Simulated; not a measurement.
{"formula": "Zr5Pt3", "space_group": "P6_3/mcm", "property": "shifts of the vibrations at Γ with pressure", "method": {"name": "harmonic modes at Γ, from force constants by perturbation theory in r²SCAN, in cells with 2% less and more volume, with the shape and atoms relaxed", "program": "The DFT code, with our own scripts for the modes and their slopes", "known_error": "In our only test on a metal, Sb, the slope was nearly twice the measured one, while in 14 insulators without moments, half of 62 measured slopes, all under 10 cm⁻¹ per GPa, were met within 0.4."}, "notes": ["A Grüneisen parameter is −d ln ν/d ln V, and a slope is that times the frequency over the bulk modulus, both at zero pressure and 0 K.", "Under 50 cm⁻¹ neither a Grüneisen parameter nor a slope counts as a value, since a small error in the forces can change them much.", "In our tests, two codes' Grüneisen parameters differed by up to 0.15 for lines above 170 cm⁻¹, and mostly by up to 0.4 for those from 90 to 150, and none under 90 was compared. For a line near 90 cm⁻¹ that pressure softens fast, they were −5.9 and −4.4.", "In our tests on 20 non-magnetic metals in r²SCAN, 1.5 times the k-points along each axis changed the highest line's Grüneisen parameter by 3% or less in 18, and by 10 and 14% in the other two.", "The k-points can move a metal's low modes far: in our tests a denser mesh raised one by half in one metal, and made a large imaginary one real in another.", "The values leave out spin–orbit coupling."], "caution": "Some of these results are doubtful; see the notes after them.", "values": {"highest_mode_slope_cm-1_per_GPa": 2.1, "highest_mode_gruneisen_parameter": 1.25, "least_gruneisen_parameter_of_modes_from_50_cm-1": 1.1, "modes": [{"frequency_cm-1": 14, "symmetry": "E1g", "allowed_in": "Raman", "gruneisen_parameter": null, "slope_cm-1_per_GPa": null, "kinetic_energy_and_motion": "Pt 65%, Zr 35%"}, {"frequency_cm-1": 58, "symmetry": "A2u", "allowed_in": "infrared", "gruneisen_parameter": 7.8, "slope_cm-1_per_GPa": 2.9, "kinetic_energy_and_motion": "Zr 76%, Pt 24%"}, {"frequency_cm-1": 76, "symmetry": "B1u", "allowed_in": "neither Raman nor infrared", "gruneisen_parameter": 1.7, "slope_cm-1_per_GPa": 0.8, "kinetic_energy_and_motion": "Pt 98%"}, {"frequency_cm-1": 79, "symmetry": "E2u", "allowed_in": "neither Raman nor infrared", "gruneisen_parameter": 1.9, "slope_cm-1_per_GPa": 1.0, "kinetic_energy_and_motion": "Pt 98%"}, {"frequency_cm-1": 81, "symmetry": "E2g", "allowed_in": "Raman", "gruneisen_parameter": 1.1, "slope_cm-1_per_GPa": 0.6, "kinetic_energy_and_motion": "Pt 80%, Zr 20%"}, {"frequency_cm-1": 86, "symmetry": "A1g", "allowed_in": "Raman", "gruneisen_parameter": 2.4, "slope_cm-1_per_GPa": 1.3, "kinetic_energy_and_motion": "Pt 99%"}, {"frequency_cm-1": 86, "symmetry": "A2g", "allowed_in": "neither Raman nor infrared", "gruneisen_parameter": 2.8, "slope_cm-1_per_GPa": 1.6, "kinetic_energy_and_motion": "Zr 100%"}, {"frequency_cm-1": 89, "symmetry": "B2g", "allowed_in": "neither Raman nor infrared", "gruneisen_parameter": 1.7, "slope_cm-1_per_GPa": 1.0, "kinetic_energy_and_motion": "Pt 100%"}, {"frequency_cm-1": 91, "symmetry": "E1u", "allowed_in": "infrared", "gruneisen_parameter": 1.8, "slope_cm-1_per_GPa": 1.1, "kinetic_energy_and_motion": "Pt 82%, Zr 18%"}, {"frequency_cm-1": 92, "symmetry": "E1g", "allowed_in": "Raman", "gruneisen_parameter": 2.9, "slope_cm-1_per_GPa": 1.7, "kinetic_energy_and_motion": "Zr 72%, Pt 28%"}, {"frequency_cm-1": 95, "symmetry": "E2g", "allowed_in": "Raman", "gruneisen_parameter": 2.4, "slope_cm-1_per_GPa": 1.5, "kinetic_energy_and_motion": "Pt 75%, Zr 25%"}, {"frequency_cm-1": 100, "symmetry": "A2g", "allowed_in": "neither Raman nor infrared", "gruneisen_parameter": 2.3, "slope_cm-1_per_GPa": 1.5, "kinetic_energy_and_motion": "Pt 100%"}, {"frequency_cm-1": 111, "symmetry": "E2g", "allowed_in": "Raman", "gruneisen_parameter": 2.5, "slope_cm-1_per_GPa": 1.8, "kinetic_energy_and_motion": "Zr 61%, Pt 39%"}, {"frequency_cm-1": 113, "symmetry": "E1u", "allowed_in": "infrared", "gruneisen_parameter": 2.7, "slope_cm-1_per_GPa": 1.9, "kinetic_energy_and_motion": "Zr 57%, Pt 43%"}, {"frequency_cm-1": 117, "symmetry": "A2u", "allowed_in": "infrared", "gruneisen_parameter": 1.9, "slope_cm-1_per_GPa": 1.4, "kinetic_energy_and_motion": "Zr 80%, Pt 20%"}, {"frequency_cm-1": 118, "symmetry": "B1g", "allowed_in": "neither Raman nor infrared", "gruneisen_parameter": 1.5, "slope_cm-1_per_GPa": 1.1, "kinetic_energy_and_motion": "Zr 100%"}, {"frequency_cm-1": 121, "symmetry": "E2u", "allowed_in": "neither Raman nor infrared", "gruneisen_parameter": 2.1, "slope_cm-1_per_GPa": 1.6, "kinetic_energy_and_motion": "Zr 98%"}, {"frequency_cm-1": 122, "symmetry": "B2u", "allowed_in": "neither Raman nor infrared", "gruneisen_parameter": 2.5, "slope_cm-1_per_GPa": 1.9, "kinetic_energy_and_motion": "Pt 92%"}, {"frequency_cm-1": 127, "symmetry": "E1g", "allowed_in": "Raman", "gruneisen_parameter": 2.8, "slope_cm-1_per_GPa": 2.2, "kinetic_energy_and_motion": "Zr 93%"}, {"frequency_cm-1": 136, "symmetry": "E2g", "allowed_in": "Raman", "gruneisen_parameter": 2.1, "slope_cm-1_per_GPa": 1.8, "kinetic_energy_and_motion": "Zr 95%"}, {"frequency_cm-1": 139, "symmetry": "B1u", "allowed_in": "neither Raman nor infrared", "gruneisen_parameter": 2.6, "slope_cm-1_per_GPa": 2.3, "kinetic_energy_and_motion": "Zr 98%"}, {"frequency_cm-1": 142, "symmetry": "B2u", "allowed_in": "neither Raman nor infrared", "gruneisen_parameter": 1.3, "slope_cm-1_per_GPa": 1.1, "kinetic_energy_and_motion": "Zr 92%"}, {"frequency_cm-1": 144, "symmetry": "E1u", "allowed_in": "infrared", "gruneisen_parameter": 2.2, "slope_cm-1_per_GPa": 2.0, "kinetic_energy_and_motion": "Zr 91%"}, {"frequency_cm-1": 164, "symmetry": "E2u", "allowed_in": "neither Raman nor infrared", "gruneisen_parameter": 2.4, "slope_cm-1_per_GPa": 2.5, "kinetic_energy_and_motion": "Zr 100%"}, {"frequency_cm-1": 178, "symmetry": "A1g", "allowed_in": "Raman", "gruneisen_parameter": 1.73, "slope_cm-1_per_GPa": 2.0, "kinetic_energy_and_motion": "Zr 99%"}, {"frequency_cm-1": 178, "symmetry": "E1u", "allowed_in": "infrared", "gruneisen_parameter": 2.07, "slope_cm-1_per_GPa": 2.4, "kinetic_energy_and_motion": "Zr 90%"}, {"frequency_cm-1": 194, "symmetry": "B2g", "allowed_in": "neither Raman nor infrared", "gruneisen_parameter": 2.14, "slope_cm-1_per_GPa": 2.7, "kinetic_energy_and_motion": "Zr 100%"}, {"frequency_cm-1": 212, "symmetry": "E2g", "allowed_in": "Raman", "gruneisen_parameter": 1.54, "slope_cm-1_per_GPa": 2.1, "kinetic_energy_and_motion": "Zr 100%"}, {"frequency_cm-1": 252, "symmetry": "A2g", "allowed_in": "neither Raman nor infrared", "gruneisen_parameter": 1.11, "slope_cm-1_per_GPa": 1.8, "kinetic_energy_and_motion": "Zr 100%"}, {"frequency_cm-1": 266, "symmetry": "B1u", "allowed_in": "neither Raman nor infrared", "gruneisen_parameter": 1.25, "slope_cm-1_per_GPa": 2.1, "kinetic_energy_and_motion": "Zr 100%"}], "bulk_modulus_GPa": 156, "percent_change_of_axes_for_1_percent_of_volume": {"a": 0.32, "c": 0.36}}, "structure": {"cell": {"a": 8.274, "c": 5.371}, "sites": [["Zr", "4d", "1/3", "2/3", 0], ["Zr", "6g", 0.2468, 0, 0.25], ["Pt", "6g", 0.6039, 0, 0.25]], "relaxed_in": "r²SCAN", "starting_structure": "a calculated one from the Materials Project"}, "ground_state": {"method": "r²SCAN", "program": "dft", "energy_above_hull_meV_per_atom": 16, "magnetic_order": "none"}, "notes_on_the_results": {"notes": ["If it's really a metal, free electrons largely hide the infrared lines.", "The lowest frequency is too near zero to tell whether the crystal would distort, since for such a vibration a real one under 20 cm⁻¹ can't be told from an imaginary one.", "In its harmonic spectrum, by frozen waves, a mode at Γ or on the zone's boundary is too soft, beside the calculation's noise, to be sure of its frequency or that it's real."]}, "run_times": {"this_property": ["r²SCAN relaxation in a fixed cell, 5 runs (16 atoms, 324 k-points): from 12 s (1 step) to 25 s (4 steps) on 16 vCPUs (AMD EPYC), summing to 88 s.", "r²SCAN DFPT Γ-point phonons with their ground state, 3 runs (16 atoms, 324 k-points): 17 to 21 min each on 16 vCPUs (AMD EPYC), summing to 57 min.", "Together these used 16 vCPU-hours."]}}